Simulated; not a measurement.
{"material": "amorphous As₃₅Se₃₅Te₃₀", "family": "infrared chalcogenide glasses", "design": {"base": "As", "second": "Te", "second_percent": 30, "third": "Se", "third_percent": 35, "fourth": null, "fourth_percent": 0}, "nominal_atomic_percent": {"As": 35.0, "Se": 35.0, "Te": 30.0}, "method": "One cell of this glass, which learned potentials quenched from the melt and DFT then relaxed. One cell's values scatter about the glass's. The melts were cooled under a load, which was chosen to bring six trial glasses near their measured densities. So fast a quench leaves more disorder than a real glass has, and the composition may really crystallise or unmix. VASP then calculated the cells in r²SCAN+rVV10 at one k-point, without spin. A cell counts as relaxed if no force is over 0.15 eV/Å. A learned potential proposes how the ions follow a strain or a field, and directions in which it slides are pinned. That can leave one cell's modulus a fifth too high. The moduli are Voigt's averages, an upper bound. Neighbours are counted within 0.4 Å of the sum of their covalent radii but not across four-membered rings, and their means are over the atoms. The mean bond length averages each kind of bond's median. The formation energy is from the elements' crystals and molecules, whose runs had their own cutoff and k-meshes, with no correction. The electrons' responses are plain r²SCAN's. The spectrum is of independent electrons on a finer mesh, with the empty bands raised by HSE06's shift. Tauc's line is fitted where α is 100,000 to 400,000 per cm. The index is at 1550 nm, from that spectrum alone. The index leaves out the defects' absorption, below the Tauc gap or under 0.25 eV in r²SCAN. A nearly gapless cell's index can be a fifth from the others'.", "check_against_measurements": {"summary": "Against measurements on chalcogenide films and glasses, this method's mean error, and its root-mean-square error in a change, were: density 3% low and 4% (32 cases, and 1 with no value); Young's modulus 14% low and 20% (32 cases); index 7% high and 11% (18 cases); dielectric constant κ 4% high and 24% (8 cases, and 2 with no value); Tauc gap 22% low and 29% (27 cases). Over amorphous materials of all sorts, they were 1% high and 2% for 50 bond lengths, and 1% high and 13% for 53 coordination numbers. Between like materials the Tauc gap did no better than predicting no change. There were too few cases to judge dielectric constant κ. No formation energy or thermal conductivity was compared.", "properties": {"density": {"bar": "met", "least_change_taken_as_resolved": "10%"}, "Young's modulus": {"bar": "missed, with an error in a change of 20%, against a bar of 13% and 44% for predicting no change", "least_change_taken_as_resolved": "22%"}, "refractive index": {"bar": "missed, with an error in a change of 11%, against a bar of 3.5% and 22% for predicting no change", "least_change_taken_as_resolved": "13%"}, "mean bond length": {"bar": "missed, with an error in a change of 2.7% among films, against a bar of 2% and 22% for predicting no change", "least_change_taken_as_resolved": "4%"}, "mean coordination number": {"bar": "missed, with an error in a change of 13% (15% among films), against a bar of 10% and 69% for predicting no change", "least_change_taken_as_resolved": "17%"}}, "failed": {"Tauc gap, between like materials": "an error in a change of 29%, against a bar of 9% and 24% for predicting no change"}}, "atoms_in_the_cell": {"As": 36, "Se": 36, "Te": 31}, "density_g_per_cm3": 4.849, "youngs_modulus_gpa": 13.629, "mean_coordination": 2.369, "mean_bond_length_angstrom": 2.538, "formation_energy_ev_per_atom": 0.039, "bulk_modulus_gpa": 12.572, "shear_modulus_gpa": 5.165, "failures": [], "structure_from_the_learned_potential": {"cubic_cell_side_angstrom": 14.689, "positions_angstrom": {"As": [[10.581, 12.202, 4.552], [7.267, 0.67, 4.577], [6.62, 3.978, 13.72], [10.499, 11.397, 11.453], [13.52, 10.313, 5.338], [1.631, 8.279, 11.528], [10.675, 13.213, 13.12], [1.134, 13.507, 4.615], [5.804, 11.971, 4.378], [1.966, 5.527, 3.107], [3.626, 2.89, 1.148], [4.018, 6.826, 9.281], [8.937, 1.906, 7.757], [8.807, 6.493, 1.11], [7.623, 3.196, 4.497], [7.486, 0.934, 1.034], [13.16, 7.864, 14.067], [0.639, 5.2, 9.425], [13.549, 3.006, 2.152], [13.222, 10.147, 9.338], [6.936, 0.407, 11.714], [12.61, 10.131, 11.732], [7.065, 0.178, 8.104], [10.583, 9.722, 14.582], [10.694, 1.597, 11.039], [6.723, 12.628, 12.077], [2.387, 10.424, 4.3], [6.684, 9.366, 10.218], [11.454, 3.198, 14.233], [0.559, 1.698, 13.451], [13.714, 13.672, 3.265], [11.878, 7.968, 3.29], [14.193, 11.921, 12.436], [10.745, 6.31, 11.061], [11.814, 8.237, 8.572], [3.272, 0.164, 12.089]], "Se": [[6.42, 6.198, 9.608], [12.951, 6.878, 10.248], [7.521, 6.269, 13.749], [9.15, 13.059, 6.269], [9.579, 2.093, 13.236], [10.03, 8.473, 10.16], [12.25, 13.832, 5.199], [13.819, 8.006, 4.729], [3.103, 6.989, 1.551], [5.702, 0.68, 2.725], [10.997, 12.07, 0.547], [4.354, 9.604, 9.615], [6.92, 6.414, 2.65], [5.522, 0.539, 6.303], [12.643, 1.338, 0.703], [2.024, 0.96, 3.936], [9.007, 10.138, 12.866], [7.15, 7.988, 8.252], [8.812, 8.928, 1.353], [11.11, 6.673, 13.419], [7.813, 3.793, 6.795], [5.628, 1.083, 9.807], [12.842, 13.942, 12.439], [11.133, 10.098, 5.659], [8.991, 2.93, 9.931], [2.538, 12.447, 3.009], [2.938, 11.415, 6.556], [5.237, 0.995, 13.292], [3.562, 6.838, 11.686], [1.991, 14.522, 14.097], [11.997, 12.056, 8.617], [3.787, 3.966, 3.321], [4.403, 4.689, 14.462], [3.042, 4.358, 9.288], [2.032, 2.881, 12.023], [7.675, 3.333, 1.107]], "Te": [[14.23, 13.309, 8.152], [0.232, 1.983, 9.919], [12.501, 3.423, 11.772], [12.986, 6.309, 1.541], [9.622, 0.43, 2.541], [4.121, 12.285, 11.904], [7.743, 11.959, 2.592], [8.096, 7.447, 4.686], [12.608, 1.363, 8.24], [11.91, 4.069, 7.899], [4.646, 9.507, 6.937], [4.775, 5.785, 6.137], [2.103, 0.785, 8.27], [7.437, 11.862, 9.663], [5.758, 12.265, 0.74], [1.056, 12.493, 10.38], [5.433, 9.624, 14.578], [7.288, 11.16, 6.427], [10.147, 2.937, 3.643], [3.444, 3.289, 7.009], [1.098, 7.797, 8.916], [2.376, 6.86, 5.4], [1.416, 8.938, 1.616], [13.479, 11.098, 2.801], [4.869, 9.559, 3.788], [2.79, 10.345, 14.225], [14.51, 2.129, 4.428], [14.363, 4.916, 7.014], [0.42, 6.426, 12.964], [10.534, 6.24, 4.832], [1.022, 3.598, 0.611]]}}, "structure_relaxed_by_dft": {"cubic_cell_side_angstrom": 14.816, "positions_angstrom": {"As": [[10.641, 12.128, 4.449], [7.378, 0.994, 4.149], [6.713, 4.332, 13.877], [10.582, 11.225, 11.14], [13.654, 10.242, 5.098], [1.337, 8.38, 11.771], [10.531, 13.218, 12.653], [0.978, 13.462, 4.592], [5.683, 12.051, 4.825], [2.199, 5.324, 3.426], [3.949, 2.569, 1.57], [3.873, 6.75, 9.733], [9.116, 1.801, 7.438], [8.68, 7.016, 1.012], [7.813, 3.504, 4.32], [8.188, 1.437, 0.331], [12.937, 7.876, 14.112], [0.625, 5.131, 9.518], [13.635, 3.011, 2.175], [13.603, 10.222, 9.442], [7.164, 0.567, 11.666], [12.7, 10.076, 11.749], [7.056, 0.336, 7.939], [10.369, 9.998, 14.453], [11.4, 1.406, 10.39], [6.921, 12.974, 12.249], [2.412, 10.355, 4.668], [6.061, 9.846, 10.96], [11.535, 3.109, 14.201], [0.663, 1.679, 13.836], [13.788, 13.625, 3.08], [11.906, 7.816, 3.202], [14.11, 11.935, 12.662], [10.466, 6.74, 10.719], [12.397, 8.346, 8.337], [3.465, 0.259, 12.293]], "Se": [[6.154, 6.134, 10.458], [12.773, 6.77, 10.128], [7.2, 6.727, 13.929], [9.216, 13.05, 6.156], [9.793, 1.736, 13.322], [10.128, 8.565, 9.123], [12.352, 13.743, 5.04], [13.941, 7.912, 4.548], [3.129, 6.785, 1.726], [5.692, 0.931, 2.398], [10.438, 12.405, 0.115], [3.931, 10.168, 9.903], [6.991, 6.687, 2.739], [5.48, 0.984, 6.211], [12.699, 1.35, 0.688], [1.919, 0.794, 4.029], [9.002, 10.052, 12.515], [7.039, 8.095, 9.53], [8.564, 9.443, 1.158], [10.884, 6.915, 13.206], [8.168, 3.864, 6.693], [5.915, 1.402, 9.759], [12.784, 13.932, 12.362], [11.297, 10.077, 5.628], [9.502, 2.704, 9.63], [2.567, 12.299, 3.237], [2.969, 11.452, 6.849], [5.493, 1.366, 13.165], [3.389, 7.139, 12.068], [2.307, 14.776, 14.391], [12.377, 12.125, 8.67], [3.99, 3.748, 3.662], [4.515, 4.477, 0.087], [2.991, 4.451, 9.618], [1.995, 2.937, 12.284], [8.038, 3.739, 1.003]], "Te": [[14.667, 13.454, 8.506], [0.56, 1.988, 10.25], [12.534, 3.421, 11.755], [12.671, 6.142, 1.338], [9.64, 0.662, 2.467], [4.362, 12.593, 12.661], [7.446, 12.372, 2.932], [8.276, 7.705, 4.685], [12.898, 1.417, 8.169], [12.331, 4.002, 7.227], [4.617, 9.559, 7.436], [5.245, 5.494, 6.434], [2.4, 0.57, 8.778], [7.173, 12.001, 9.824], [5.602, 12.572, 0.83], [1.092, 12.53, 10.843], [5.296, 9.859, 0.206], [7.463, 11.133, 6.59], [10.312, 3.201, 3.476], [4.082, 2.98, 7.416], [1.014, 7.767, 9.153], [2.854, 6.624, 5.719], [1.392, 8.719, 1.96], [13.505, 11.067, 2.57], [4.88, 9.602, 4.168], [2.569, 9.92, 14.582], [14.561, 2.033, 4.451], [0.163, 4.721, 6.951], [0.156, 6.488, 13.161], [10.581, 6.202, 4.866], [1.021, 3.585, 0.817]]}}, "run_times": ["melt and quench on a learned NEP in LAMMPS, and an anneal on PET-MAD-S 1.6, 6 runs (97 to 103 atoms): 970 to 1,230 s each on 4 vCPUs (AMD EPYC).", "r²SCAN+rVV10 relaxation in VASP, 6 runs (97 to 103 atoms): 638 to 3,373 s each on 16 vCPUs (AMD EPYC, Intel Xeon).", "r²SCAN response to a field in VASP (97 atoms): 1,353 s on 16 vCPUs (Intel Xeon).", "r²SCAN+rVV10 force constants in VASP (97 atoms): 674 s on 16 vCPUs (AMD EPYC).", "r²SCAN+rVV10 elastic constants in VASP, 6 runs (97 to 103 atoms): 923 to 2,077 s each on 16 vCPUs (AMD EPYC).", "HSE06 levels in VASP, 4 runs (97 to 103 atoms): 212 to 247 s each on 16 vCPUs (AMD EPYC).", "r²SCAN optical spectrum in VASP, 4 runs (97 to 103 atoms): 332 to 824 s each on 16 vCPUs (AMD EPYC, Intel Xeon).", "r²SCAN response to a field in VASP, with no result, 3 runs: 113 to 13,853 s each on 16 vCPUs (AMD EPYC, Intel Xeon)."]}